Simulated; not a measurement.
{"formula": "Ti2SnC", "space_group": "P6_3/mmc", "property": "the elastic constants, and the bulk, shear and Young's moduli, in a hybrid", "method": {"name": "small strains in a hybrid, starting from the crystal as relaxed in PBE0", "program": "dft", "run_in": "PBE0", "as_run": ["The DFT code strained the relaxed crystal in PBE0. Its stresses are corrected for a coarse k-mesh by runs of r²SCAN. r²SCAN has next to no gap there, so a second coarse mesh checks that correction. With unscreened exchange a metal's shear constants may be further off."], "in_general": "The crystal is strained slightly along each independent direction, in the hybrid that relaxed it and its own magnetic order. Each cell's atoms are relaxed on a coarse k-mesh, and r²SCAN's change of stress on a fine one corrects for that, except in a magnetic or correlated insulator, or where a strain nearly closes r²SCAN's gap. The moduli are Hill's means at 0 K. The DFT code relaxes the crystal and each strained cell's atoms, and gives the stresses. Our own scripts combine them and fit the constants.", "caveats": ["Those differ slightly, which adds to the error of any difference between the runs, and can by itself fail a check."]}, "caution": "Some of these results are doubtful; see the notes after them.", "values": {"bulk_modulus_in_GPa": 152, "shear_modulus_in_GPa": 111, "Young's_modulus_in_GPa": 267}, "structure": {"cell": {"a": 3.136, "c": 13.76}, "sites": [["Ti", "4f", "1/3", "2/3", 0.5801], ["Sn", "2c", "1/3", "2/3", 0.25], ["C", "2a", 0, 0, 0]], "relaxed_in": "PBE0", "starting_structure": "a calculated one from the Materials Project"}, "notes_on_the_results": {"notes": ["The DFT code strained the relaxed crystal in PBE0. Its stresses are corrected for a coarse k-mesh by runs of r²SCAN. r²SCAN has next to no gap there, so a second coarse mesh checks that correction. With unscreened exchange a metal's shear constants may be further off.", "Elastic constants in GPa (atoms relaxed under strains of about 2%, x along a and y in the plane of a and b): C₁₁ = 311, C₁₂ = 89.6, C₁₃ = 66.8, C₃₃ = 303, C₄₄ = 105.", "A polycrystal, by Hill's mean: bulk modulus 152 GPa, shear modulus 111 GPa, Young's modulus 267 GPa, Poisson's ratio 0.21.", "With 243 k-points on the coarse mesh in place of 128, the bulk and shear moduli are 153 and 104 GPa, and single strains' stiffnesses move by up to 15%.", "Held at PBE0's lattice and not its own, and with its atoms relaxed, r²SCAN gives a bulk modulus of 156 GPa and a shear modulus of 105 GPa."], "on_the_method": {"caveats": ["With 243 k-points on the coarse mesh in place of 128, the bulk and shear moduli are 153 and 104 GPa, and single strains' stiffnesses move by up to 15%."]}}, "run_times": {"this_calculation": ["r²SCAN relaxation in a fixed cell for the elastic constants, 5 runs (8 atoms, 2,420 k-points): from 14 s (3 steps) to 90 s (5 steps) on 16 vCPUs (AMD EPYC), summing to 3.5 min.", "PBE0 relaxation in a fixed cell for the elastic constants, 4 runs (8 atoms, 128 k-points): from 44 s (2 steps) to 2.9 min (5 steps) on 16 vCPUs (AMD EPYC), summing to 6.3 min.", "r²SCAN single point for the elastic constants, 8 runs (8 atoms): from 6 s (128 k-points) to 9 s (243 k-points) on 4 vCPUs, summing to 56 s.", "r²SCAN single point for the elastic constants, 2 runs (8 atoms, 2,420 k-points): 13 to 17 s each on 4 vCPUs.", "r²SCAN single point for the elastic constants, 2 runs (8 atoms, 2,420 k-points): 14 to 15 s each on 16 vCPUs (AMD EPYC).", "PBE0 single point for the elastic constants, 4 runs (8 atoms, 243 k-points): 32 s to 1.7 min each on 16 vCPUs (AMD EPYC), summing to 4.2 min.", "Together these used 4.0 vCPU-hours."]}}